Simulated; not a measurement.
{"formula": "BiPtScO6", "space_group": "P4_2nm", "property": "orbital make-up of the electronic states", "method": {"name": "r²SCAN, with Löwdin's projections of the states", "program": "our DFT code", "known_error": "In our tests on 61 crystals, our DFT code and VASP agreed within 0.05 eV on a centre and 1 point on a share nine times in ten, but another choice of orbitals often changes a share by 10 to 60% of itself, and typically moves a centre by 0.1 eV, or by 0.3 for an early metal's d and 0.7 for a metal's p."}, "notes": ["Our DFT code projects the states on free atoms' orbitals, made orthogonal by Löwdin's method, and our own script averages over energy, so counts and shares are approximate.", "A shell's centre is the mean energy of the middle 80% of its filled states, over all its element's atoms, and its marks are the means around their 10% and 90% points. Its count includes its share of the bonds, so a formally empty shell has one too.", "What a shell has below the lowest energy that is counted, as in the 2s bands of N, O and F, is left out, so its count can be short.", "Energies are from the valence-band top, and states are counted down to −12 eV, or −17 for Bi 6s. A shell may have gaps between its marks, so its centre is a mean and needn't be a level. Weight in a distant band can pull a mark far out, and the centre too.", "The shares of the highest filled and the lowest empty state are means over any states that are degenerate with them. Those within 0.3 eV can differ, since a flatter band nearby can outweigh that state.", "The rest of the states lies in shells that aren't named, such as most elements' outer s, or in no orbital, as between the atoms. Most metals' empty p shells aren't projected on, so their neighbours' counts and shares take in part of that weight.", "The d shell of Sc is wide enough to take in part of the neighbours' states, so its weight in the filled states can be too high.", "These states are calculated without spin–orbit coupling, which would split Bi 6p and Pt 5d."], "caution": "The crystal's structure or ground state is in some doubt; see the notes after the results.", "structure": {"cell": {"a": 4.766, "c": 9.703}, "sites": [["Bi", "2a", 0, 0, 0], ["Pt", "2a", 0, 0, 0.3345], ["Sc", "2a", 0, 0, 0.6681], ["O", "4c", 0.1857, 0.1857, 0.4975], ["O", "4c", 0.1891, 0.1891, 0.1771], ["O", "4c", 0.2025, 0.2025, 0.8318]], "relaxed_in": "r²SCAN", "starting_structure": "a calculated one from the Alexandria database"}, "values": {"filled_shells": {"Bi 6s": {"electrons_per_atom": 1.1, "centre_eV": -9.75, "lower_mark_eV": -10.3, "upper_mark_eV": -4.7}, "Bi 6p": {"electrons_per_atom": 1.1, "centre_eV": -5.08, "lower_mark_eV": -6.9, "upper_mark_eV": -2.2}, "Pt 5d": {"electrons_per_atom": 7.5, "centre_eV": -3.93, "lower_mark_eV": -6.7, "upper_mark_eV": -0.5}, "Sc 3d": {"electrons_per_atom": 1.1, "centre_eV": -3.68, "lower_mark_eV": -6.4, "upper_mark_eV": -1.5}, "O 2p": {"electrons_per_atom": 4.9, "centre_eV": -3.37, "lower_mark_eV": -6.4, "upper_mark_eV": -1.2}}, "shares_within_0.3_eV_of_the_valence_band_top_percent": {"O 2p": 62, "Pt 5d": 35, "Sc 3d": 1, "the rest": 1}, "shares_within_0.3_eV_of_the_conduction_band_bottom_percent": {"O 2p": 49, "Bi 6s": 24, "Pt 5d": 15, "Sc 3d": 3, "Bi 6p": 1, "the rest": 9}, "shares_of_the_highest_filled_state_percent": {"O 2p": 65, "Pt 5d": 34, "the rest": 1}, "shares_of_the_lowest_empty_state_percent": {"O 2p": 50, "Bi 6s": 26, "Pt 5d": 13, "Sc 3d": 2, "the rest": 9}}, "ground_state": {"method": "r²SCAN", "program": "our DFT code", "energy_above_hull_meV_per_atom": 65, "magnetic_order": "none"}, "notes_on_the_results": {"notes": ["The remaining notes are on the crystal's structure and ground state.", "In r²SCAN, a gap as narrow as this crystal's is often half the real one, or less."]}, "run_times": {"this_property": ["Our DFT code, r²SCAN single point with density of states (18 atoms, 108 k-points, 864-point k-mesh for the density of states): 30 s on 16 vCPUs (AMD EPYC)."]}}